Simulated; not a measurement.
{"formula": "C13H16N4OS", "space_group": "P-1", "property": "relaxed structure and formation energy", "method": {"name": "r²SCAN+rVV10", "program": "dft", "known_error": "On molecular and organic crystals with hydrogen in our tests, none with a Hubbard U, it put 14 formation energies 0.1 eV per atom below their measured enthalpies, and made volumes 5% too small, on average. Its competing phases and elements may have used any of our builds. Put on one zero, their energies agreed within 0.13 meV per atom in nine of ten, but about one magnetic run in fifty ended in another state."}, "notes": ["The hull is built from a list of measured and predicted phases of these elements, in the same method. Most of those were relaxed by a learned potential and then loosely by DFT, which in a few left the potential's cell as it was.", "The formation energy leaves out zero-point energy, which matters with so much hydrogen, and in our tests those of compounds rich in N–H bonds lay 0.06 to 0.19 eV per atom below their measured enthalpies.", "The cohesive energy is relative to free atoms, and not to free molecules.", "An organic compound can lie far above the hull and still keep, since its bonds change only over high barriers.", "The groups are judged by their atoms' distances, and leave out bonds to metals.", "A label such as C1 counts that element's sites, in the structure's order.", "The formation energy is relative to graphite, H₂ molecules, O₂ molecules, N₂ molecules and orthorhombic S₈.", "Our list of phases has no other structure of this formula, so none was compared.", "In a crystal of molecules, the gap in r²SCAN+rVV10 was typically 35 to 45% narrower than by G₀W₀ in our tests."], "values": {"formation_energy_eV_per_atom": -0.082, "energy_above_hull_meV_per_atom": 213, "cohesive_energy_eV_per_atom": 4.73, "band_gap_eV": 2.35, "gap_is_direct": false, "least_direct_gap_eV": 2.36, "density_g_per_cm3": 1.42, "volume_Å3_per_atom": 9.24, "magnetic_order": "none", "covalent_groups_of_non_metals_per_formula_unit": {"C13H16N4OS": 1}, "dimensions_of_bonding": 0, "is_polar": false, "nearest_neighbours_Å": {"H–O": 1.0, "H–N": 1.03, "C–H": 1.08, "C–N": 1.31, "C–O": 1.34, "C–C": 1.38, "C–S": 1.68}, "neighbours": {"C1": "2 N at 1.34 and 1.38 Å (102° apart) and 1 S at 1.68 Å", "C2": "3 C (1 at 1.41, 1 at 1.42 and 1 at 1.46 Å)", "C3, C4, C8 and C9": "1 H at 1.08 Å and 2 C at 1.38 to 1.41 Å (C–C–C 119 to 122°)", "C5": "1 N at 1.31 Å and 2 C at 1.46 and 1.49 Å", "C6": "1 O at 1.34 Å and 2 C at 1.40 and 1.42 Å", "C7": "2 N at 1.31 and 1.38 Å and 1 C at 1.48 Å", "C10 and C12": "2 H at 1.09 to 1.10 Å (106° apart) and 2 C at 1.48 to 1.52 Å (C–C–C 111 to 113°)", "C11 and C13": "3 H at 1.09 to 1.10 Å and 1 C at 1.49 to 1.52 Å", "H1, H3, H4, H6, H7, H8, H9, H10, H11, H12, H13, H14, H15 and H16": "1 C at 1.08 to 1.10 Å", "H2": "1 N at 1.03 Å, facing 1 S at 2.26 Å (N–H···S 176°)", "H5": "1 O at 1.00 Å, facing 1 N at 1.63 Å (O–H···N 148°)", "O": "1 H at 1.00 Å and 1 C at 1.34 Å", "N1 and N4": "1 C at 1.31 Å and 1 N at 1.37 to 1.38 Å (C–N–N 105 to 116°)", "N2": "2 C at 1.38 Å and 1 N at 1.38 Å", "N3": "1 H at 1.03 Å, 1 C at 1.34 Å and 1 N at 1.37 Å (C–N–N 114°)", "S": "1 C at 1.68 Å"}, "lowest_mixture_of_other_formulas": [{"formula": "C", "share_of_atoms": 0.371}, {"formula": "(NH4)2S", "space_group": "Fm-3m", "share_of_atoms": 0.314, "formation_energy_eV_per_atom": -0.377, "structure_is_from": "OQMD"}, {"formula": "NH3·H2O", "space_group": "Pbca", "share_of_atoms": 0.2, "formation_energy_eV_per_atom": -0.675}, {"formula": "NH3", "space_group": "P2_13", "share_of_atoms": 0.114, "formation_energy_eV_per_atom": -0.365, "structure_is_from": "the Materials Project"}], "energy_above_that_mixture_meV_per_atom": 213}, "structure": {"cell": {"a": 5.072, "b": 9.552, "c": 13.758, "alpha": 89.93, "beta": 102.91, "gamma": 95.16}, "sites": [["C", "2i", 0.0182, 0.1641, 0.3839], ["C", "2i", 0.0459, 0.7628, 0.9362], ["C", "2i", 0.1064, 0.2483, 0.88], ["C", "2i", 0.1045, 0.8491, 0.1069], ["C", "2i", 0.12, 0.7769, 0.8402], ["C", "2i", 0.1684, 0.3352, 0.0488], ["C", "2i", 0.1516, 0.6262, 0.6252], ["C", "2i", 0.1783, 0.8531, 0.0164], ["C", "2i", 0.2411, 0.3398, 0.9565], ["C", "2i", 0.2236, 0.4878, 0.6658], ["C", "2i", 0.3539, 0.8778, 0.8301], ["C", "2i", 0.4328, 0.4251, 0.6191], ["C", "2i", 0.5118, 0.2874, 0.6674], ["H", "2i", 0.0374, 0.4159, 0.6535], ["H", "2i", 0.0974, 0.8736, 0.4794], ["H", "2i", 0.1664, 0.2517, 0.8091], ["H", "2i", 0.2057, 0.9211, 0.1673], ["H", "2i", 0.2369, 0.4005, 0.1823], ["H", "2i", 0.2961, 0.9855, 0.8298], ["H", "2i", 0.2969, 0.4995, 0.7467], ["H", "2i", 0.339, 0.9296, 0.0058], ["H", "2i", 0.3373, 0.2083, 0.6573], ["H", "2i", 0.3535, 0.4096, 0.539], ["H", "2i", 0.4064, 0.4141, 0.9464], ["H", "2i", 0.3357, 0.7559, 0.3654], ["H", "2i", 0.4213, 0.8605, 0.7618], ["H", "2i", 0.3881, 0.4991, 0.3728], ["H", "2i", 0.4041, 0.6975, 0.2525], ["H", "2i", 0.5241, 0.8683, 0.8934], ["O", "2i", 0.3105, 0.4228, 0.1216], ["N", "2i", 0.0272, 0.302, 0.2333], ["N", "2i", 0.0337, 0.7198, 0.6745], ["N", "2i", 0.0781, 0.8053, 0.5361], ["N", "2i", 0.1845, 0.6785, 0.5407], ["S", "2i", 0.1707, 0.0239, 0.3595]], "relaxed_in": "r²SCAN+rVV10", "before_relaxation": {"source": "a measured one from the Crystallography Open Database", "space_group": "P-1", "cell": {"a": 5.275, "b": 9.539, "c": 14.177, "alpha": 90.03, "beta": 99.64, "gamma": 95.69}, "sites": [["C", "2i", 0.0034, 0.1562, 0.3804], ["C", "2i", 0.0429, 0.7648, 0.9325], ["C", "2i", 0.0971, 0.2566, 0.8864], ["C", "2i", 0.1031, 0.8372, 0.1], ["C", "2i", 0.1204, 0.7834, 0.8376], ["C", "2i", 0.1617, 0.3308, 0.0513], ["C", "2i", 0.1635, 0.6353, 0.6285], ["C", "2i", 0.1729, 0.8474, 0.0107], ["C", "2i", 0.2294, 0.3406, 0.9599], ["C", "2i", 0.2335, 0.4975, 0.6689], ["C", "2i", 0.3476, 0.8846, 0.8267], ["C", "2i", 0.4257, 0.4319, 0.6205], ["C", "2i", 0.497, 0.2948, 0.6656], ["H", "2i", 0.076, 0.428, 0.663], ["H", "2i", 0.101, 0.876, 0.488], ["H", "2i", 0.136, 0.263, 0.826], ["H", "2i", 0.207, 0.903, 0.152], ["H", "2i", 0.25, 0.388, 0.175], ["H", "2i", 0.297, 0.985, 0.83], ["H", "2i", 0.303, 0.511, 0.737], ["H", "2i", 0.316, 0.922, 0], ["H", "2i", 0.342, 0.218, 0.66], ["H", "2i", 0.347, 0.415, 0.551], ["H", "2i", 0.378, 0.401, 0.951], ["H", "2i", 0.38, 0.752, 0.364], ["H", "2i", 0.399, 0.878, 0.77], ["H", "2i", 0.416, 0.5, 0.377], ["H", "2i", 0.433, 0.706, 0.271], ["H", "2i", 0.493, 0.882, 0.879], ["O", "2i", 0.3059, 0.4161, 0.1214], ["N", "2i", 0.0213, 0.2923, 0.232], ["N", "2i", 0.0491, 0.731, 0.6771], ["N", "2i", 0.0882, 0.8114, 0.5407], ["N", "2i", 0.193, 0.684, 0.5447], ["S", "2i", 0.1525, 0.0165, 0.3558]]}}, "measured": ["Measured at 296 K: a = 5.275 Å, b = 9.539 Å, c = 14.177 Å, α = 90.03°, β = 99.64° and γ = 95.69° (McCarrick et al., Acta Crystallographica C, 1999; COD 2009248). The relaxed volume is 7.5% smaller. In the measured cell, the relaxed fractional coordinates put every atom but H within 0.15 Å of its measured place, and every H within 0.34 Å. A measured place of H is often rough, above all where it was found with X-rays, which hardly see H and put it too near the atom that it is bonded to."], "notes_on_the_results": {"notes": ["DFT reaches this structure both by itself and after a learned potential has taken the relaxation's first steps. No distortion of lower symmetry was looked for, except any that an order of spins or orbitals brings, so the crystal may be unstable against one.", "Its volume ends 8% smaller than in the measured structure from which it began. The calculation leaves out thermal and zero-point expansion.", "The strongest bonds, judged by their lengths, form separate C₁₃H₁₆ON₄S groups, and the shortest contact between those is H–H at 2.05 Å. Between atoms other than H it is N–S at 3.29 Å.", "No moments survive from a start with parallel spins.", "The band gap is indirect, from Γ to the zone-boundary point k = (0, 0.5, −0.5). The least direct gap lies at the zone-boundary point k = (0, 0, 0.5). Here k is in the reciprocal axes of the conventional cell."]}, "run_times": {"relaxation_and_ground_state": ["The learned potential PET-MAD, first guess at the structure, which DFT may not use (70 atoms): 34 s on 4 vCPUs (Intel Xeon).", "r²SCAN+rVV10 single point, 2 runs (70 atoms, spin-polarised): 16 s (16 k-points) and 20 s (18 k-points) on 16 vCPUs (AMD EPYC).", "r²SCAN+rVV10 relaxation, 5 runs (70 atoms): from 12 s (16 k-points, 2 steps) to 36 s (18 k-points, 14 steps) on 16 vCPUs, summing to 2.1 min.", "r²SCAN+rVV10 single point with band energies, 2 runs (70 atoms, 16 k-points): 14 s (bands at 51 k-points) and 73 s (bands at 80 k-points) on 16 vCPUs.", "Together these used 69 vCPU-minutes."]}}